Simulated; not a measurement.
{"formula": "SrCa3Te4", "space_group": "Cmmm", "property": "phonon spectrum", "method": {"name": "harmonic phonons by finite displacements in r²SCAN+rVV10", "program": "The DFT code for the forces and phonopy 4.13 for the interpolation, with our own scripts for the force constants and sums", "known_error": "In our tests of r²SCAN on insulators without moments, the highest optical frequency at Γ, without any longitudinal shift, was typically 1.3% from the measured one (91 crystals) and the entropy at 298 K 1.2% (62), with nine in ten within about 6 and 4%, but one soft polar mode was 30% too low."}, "notes": ["The force constants are from frozen waves at 6 distinct wavevectors, on a superlattice that is at least 9 Å across.", "The LO–TO splitting is from Born charges and ε∞ found by perturbation theory with r²SCAN.", "The optical frequencies at Γ are without the shift of the longitudinal modes.", "On a superlattice under 10 Å across the displacements may be off by 5% or more, since it has few of the long waves on which they rest.", "The sums over the modes are given whether or not the crystal survives to each temperature, and leave out anharmonicity and thermal expansion.", "An instability between the calculated wavevectors could be missed, as could a weak one to a uniform strain.", "The Debye temperature is that of a Debye spectrum with the same mean frequency, and can lie far from the usual one, which rests on the sound waves.", "The dispersion's lines are in the reciprocal axes of the conventional cell, and run from Γ up to the wave that doubles the primitive cell. A point with * is interpolated, which is least sure for the lowest branches, and can make a real mode imaginary. At ζ = 0 the longitudinal modes have their shift for that direction. On a superlattice under 10 Å across, a low mode with * can be off by half or more, as one was in our test of HfVGe.", "Wavevectors q are in the reciprocal axes of the conventional cell. After ≡ comes the shortest equivalent one.", "The values leave out spin–orbit coupling.", "The remaining notes are on the crystal's structure and ground state.", "The gap in r²SCAN+rVV10 is typically 20 to 30% too narrow, by our tests.", "With spin–orbit coupling a gap in r²SCAN+rVV10 is usually too narrow, so it needn't be nearer the real one than the gap without."], "values": {"has_imaginary_modes": false, "highest_frequency_cm-1": 222, "optical_frequencies_at_gamma_cm-1": [56, 56, 80, 81, 83, 96, 98, 110, 118, 119, 123, 126, 135, 151, 151, 153, 156, 166, 166, 210, 213], "highest_longitudinal_frequency_at_gamma_cm-1": 222, "frequencies_at_zone_boundary_cm-1": {"q = (1, 0, 0) ≡ (0, 1, 0)": [41, 41, 45, 45, 60, 65, 83, 96, 96, 104, 106, 112, 118, 133, 141, 141, 152, 152, 155, 166, 175, 181, 189, 190], "q = (1, 0, 1/2)": [54, 55, 56, 58, 80, 81, 81, 83, 96, 97, 110, 119, 122, 123, 128, 135, 152, 154, 155, 161, 163, 169, 210, 213], "q = (1/2, 1/2, 0)": [56, 56, 58, 59, 68, 75, 77, 80, 83, 88, 89, 96, 128, 133, 141, 144, 144, 151, 159, 165, 167, 190, 200, 222], "q = (0, 0, 1/2)": [60, 65, 69, 70, 75, 75, 83, 93, 96, 104, 106, 112, 122, 132, 133, 146, 155, 156, 156, 156, 169, 174, 190, 190], "q = (1/2, 1/2, 1/2)": [68, 69, 71, 76, 81, 84, 88, 88, 89, 90, 95, 97, 132, 136, 138, 146, 148, 152, 156, 164, 167, 172, 188, 192]}, "dispersion_cm-1": {"(ζ, 0, 0)": {"ζ = 0": [0, 0, 0, 56, 56, 80, 81, 83, 96, 98, 110, 118, 119, 123, 128, 135, 151, 153, 155, 165, 166, 195, 213, 222], "ζ = 1/4*": [18, 27, 36, 61, 67, 77, 79, 80, 86, 94, 105, 112, 124, 125, 133, 138, 149, 155, 158, 165, 166, 195, 210, 221], "ζ = 1/2*": [35, 53, 64, 65, 68, 73, 76, 77, 78, 91, 97, 107, 127, 128, 137, 144, 145, 157, 163, 165, 165, 192, 201, 215], "ζ = 3/4*": [49, 50, 51, 55, 56, 72, 74, 88, 92, 95, 106, 108, 124, 133, 137, 139, 150, 156, 160, 166, 170, 188, 188, 203], "ζ = 1": [41, 41, 45, 45, 60, 65, 83, 96, 96, 104, 106, 112, 118, 133, 141, 141, 152, 152, 155, 166, 175, 181, 189, 190]}, "(0, ζ, 0)": {"ζ = 0": [0, 0, 0, 56, 56, 80, 81, 83, 96, 98, 110, 118, 119, 125, 126, 135, 151, 151, 156, 164, 166, 202, 210, 221], "ζ = 1/4*": [13, 13, 29, 55, 55, 80, 83, 85, 94, 96, 108, 115, 118, 128, 131, 134, 151, 151, 156, 163, 166, 200, 208, 218], "ζ = 1/2*": [25, 25, 53, 53, 57, 75, 78, 83, 96, 100, 105, 113, 118, 132, 134, 137, 152, 152, 156, 163, 166, 195, 201, 210], "ζ = 3/4*": [35, 35, 49, 49, 65, 69, 81, 83, 96, 104, 109, 113, 118, 133, 138, 139, 152, 152, 155, 166, 168, 187, 193, 198], "ζ = 1": [41, 41, 45, 45, 60, 65, 83, 96, 96, 104, 106, 112, 118, 133, 141, 141, 152, 152, 155, 166, 175, 181, 189, 190]}, "(0, 0, ζ)": {"ζ = 0": [0, 0, 0, 56, 56, 80, 81, 83, 96, 98, 110, 119, 120, 123, 126, 135, 151, 153, 156, 161, 165, 210, 213, 213], "ζ = 1/8*": [20, 27, 37, 61, 67, 79, 80, 82, 92, 94, 107, 112, 124, 129, 130, 139, 149, 153, 154, 164, 165, 205, 207, 211], "ζ = 1/4*": [37, 53, 70, 72, 75, 79, 81, 82, 85, 90, 100, 108, 127, 131, 139, 144, 147, 151, 154, 163, 171, 192, 193, 207], "ζ = 3/8*": [52, 70, 72, 74, 74, 77, 78, 89, 94, 95, 106, 107, 127, 130, 137, 144, 153, 154, 155, 160, 177, 179, 180, 199], "ζ = 1/2": [60, 65, 69, 70, 75, 75, 83, 93, 96, 104, 106, 112, 122, 132, 133, 146, 155, 156, 156, 156, 169, 174, 190, 190]}}, "density_of_states": {"bin_width_cm-1": 20, "percent_of_modes": [0, 1, 7, 18, 16, 7, 13, 17, 9, 7, 3, 0]}, "mean_frequency_cm-1": 119, "mean_frequency_by_element_cm-1": {"Sr": 115, "Ca": 155, "Te": 92}, "debye_temperature_of_the_mean_frequency_K": 228, "widest_gap_cm-1": 0, "zero_point_energy_meV_per_atom": 22.1, "vibrational_free_energy_meV_per_atom": {"50 K": 21, "100 K": 15, "200 K": -11, "298 K": -48, "600 K": -208, "1000 K": -479}, "vibrational_entropy_J_per_K_mol_atoms": {"50 K": 6.1, "100 K": 16.8, "200 K": 31.9, "298 K": 41.4, "600 K": 58.5, "1000 K": 71.2}, "isochoric_heat_capacity_J_per_K_mol_atoms": {"50 K": 11.2, "100 K": 19.4, "200 K": 23.3, "298 K": 24.2, "600 K": 24.8, "1000 K": 24.9}, "isochoric_specific_heat_at_298_K_J_per_g_K": 0.269, "mean_on_site_force_constant_N_per_m": {"Sr": 76, "Ca": 60, "Te": 72}, "rms_displacement_along_one_axis_at_298_K_Å": {"Sr": 0.104, "Ca": 0.11, "Te": 0.101}, "rms_displacement_along_one_axis_at_0_K_Å": {"Sr": 0.044, "Ca": 0.055, "Te": 0.04}, "rms_displacement_by_axis_at_298_K_Å": {"Sr": {"a": 0.104, "b": 0.105, "c": 0.102}, "Ca": {"a": 0.11, "b": 0.111, "c": 0.11}, "Te": {"a": 0.101, "b": 0.102, "c": 0.101}}}, "structure": {"cell": {"a": 9.095, "b": 12.858, "c": 4.545}, "sites": [["Sr", "2a", 0, 0, 0], ["Ca", "2b", 0.5, 0, 0], ["Ca", "4f", 0.25, 0.25, 0.5], ["Te", "4h", 0.2586, 0, 0.5], ["Te", "4i", 0, 0.2543, 0]], "relaxed_in": "r²SCAN+rVV10", "starting_structure": "a calculated one from the Alexandria database"}, "ground_state": {"method": "r²SCAN+rVV10", "program": "dft", "energy_above_hull_meV_per_atom": 9, "magnetic_order": "none"}, "notes_on_the_results": {"notes": ["The zone's boundary is listed only where a wave doubles the cell. The softest mode there has 66% of its kinetic energy on Te and 25% on Sr, and moves the atoms mostly along c.", "The spectrum has no gap wider than 6 cm⁻¹."]}, "run_times": {"this_property": ["r²SCAN+rVV10 single point, 13 runs (8 atoms, 96 k-points): 17 to 52 s each on 4 vCPUs (AMD EPYC), summing to 7.7 min.", "r²SCAN+rVV10 single point, 28 runs (16 atoms, 48 k-points): 16 to 30 s each on 16 vCPUs (AMD EPYC), summing to 9.6 min.", "r²SCAN DFPT permittivity and Born charges with their ground state (8 atoms, 54 k-points, further k-points of its own for the field's response): 34 s on 16 vCPUs (AMD EPYC).", "phonopy, phonon spectrum and thermal properties from given force constants (8 atoms): 2 s on 4 vCPUs (AMD EPYC).", "phonopy, phonon density of states from given force constants (8 atoms): 2 s on 4 vCPUs (AMD EPYC).", "phonopy, phonon dispersion from given force constants (8 atoms): 2 s on 4 vCPUs (AMD EPYC).", "Together these used 3.2 vCPU-hours."]}}